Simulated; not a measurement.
{"formula": "K2LiMnH6", "space_group": "P-3m1", "property": "band gap", "method": {"name": "HSE06, without phonons or spin–orbit coupling", "program": "dft", "known_error": "In our tests on 44 magnetic insulators of 3d metals, HSE06 missed the measured gap, mostly an edge of absorption, by 0.7 eV on average, and was usually too wide."}, "notes": ["The least direct gap is taken within one spin.", "Excitations within a partly filled d shell can absorb light far below this gap.", "The remaining notes are on the crystal's structure and ground state.", "r²SCAN can choose the wrong magnetic order, or give one to a crystal that really has none."], "caution": "The crystal's structure or ground state is in some doubt; see the notes after the results.", "values": {"band_gap_eV": 2.79, "gap_type": "between opposite spins", "valence_top_at": "K", "conduction_bottom_at": "L", "least_direct_gap_eV": 2.87, "least_direct_gap_at": "L"}, "structure": {"cell": {"a": 5.662, "c": 4.844}, "sites": [["K", "2d", "1/3", "2/3", 0.2703], ["Li", "1a", 0, 0, 0], ["Mn", "1b", 0, 0, 0.5], ["H", "6i", 0.1367, 0.8633, 0.7043]], "relaxed_in": "r²SCAN", "starting_structure": "a calculated one from the Alexandria database"}, "ground_state": {"method": "r²SCAN", "program": "dft", "energy_above_hull_meV_per_atom": 0, "band_gap_eV": 0.75, "magnetic_order": "ferromagnetic", "kind_of_order_is_decided_in_this_method": false}, "notes_on_the_results": {"notes": ["The valence top is in the minority spin, and the conduction bottom in the other.", "The remaining notes are on the crystal's structure and ground state.", "The magnetic order is undecided, since the lowest states are too close to rank with confidence.", "The gap depends on the order: in r²SCAN and on the same k-points, another state, with opposed spins and no net moment, has a gap that is 0.06 eV wider."]}, "run_times": {"this_property": ["HSE06 single point with band energies (10 atoms, 80 k-points, bands at 4 k-points, spin-polarised): 12 s on 16 vCPUs (AMD EPYC)."]}}